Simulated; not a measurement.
{"formula": "Tl4GeCl6", "space_group": "Cc", "property": "relaxed structure and formation energy", "method": {"name": "r²SCAN+rVV10", "program": "our DFT code"}, "notes": ["The values with spin–orbit coupling rest on a further run, with no atom moved. All the others leave it out. In our tests on six compounds, our DFT code and VASP differed by 0.01 eV per atom on average in the coupling's effect on the formation energy.", "The hull is built from a list of measured and predicted phases of these elements, in the same method. Most of those were relaxed by a learned potential and then loosely by DFT, which in a few left the potential's cell as it was.", "Without spin–orbit coupling, which lowers free atoms of Tl, Pb, Bi and Po, the cohesive energy is too high.", "A label such as Tl1 counts that element's sites, in the structure's order.", "The formation energy is relative to hcp Tl, diamond Ge and Cl₂ molecules.", "Our list of phases has no other structure of this formula, so none was compared.", "Without spin–orbit coupling, the gap in r²SCAN+rVV10 of a halide of Tl or Pb is typically about 10% too narrow.", "With spin–orbit coupling a gap in r²SCAN+rVV10 is usually too narrow, so it needn't be nearer the real one than the gap without."], "caution": "Some of these results are doubtful; see the notes after them.", "structure": {"cell": {"a": 12.64, "b": 6.53, "c": 16.434, "beta": 105.27}, "sites": [["Tl", "4a", 0, 0.2416, 0], ["Tl", "4a", 0.1528, 0.2004, 0.3259], ["Tl", "4a", 0.3289, 0.2092, 0.006], ["Tl", "4a", 0.2507, 0.3082, 0.6864], ["Ge", "4a", 0.4363, 0.2029, 0.2636], ["Cl", "4a", -0.0274, 0.4317, 0.1825], ["Cl", "4a", -0.0198, 0.0693, 0.67], ["Cl", "4a", 0.1263, 0.3065, 0.8501], ["Cl", "4a", 0.2607, 0.3367, 0.5086], ["Cl", "4a", 0.2134, 0.1902, 0.1428], ["Cl", "4a", 0.4454, 0.3794, 0.8752]], "relaxed_in": "r²SCAN+rVV10", "before_relaxation": {"source": "a calculated one from the Alexandria database", "space_group": "Cc", "cell": {"a": 14.809, "b": 6.797, "c": 15.816, "beta": 100.04}, "sites": [["Tl", "4a", 0, 0.2079, 0], ["Tl", "4a", 0.1549, 0.2467, 0.3501], ["Tl", "4a", 0.3202, 0.2439, 0.0208], ["Tl", "4a", 0.3203, 0.264, 0.7267], ["Ge", "4a", 0.4815, 0.244, 0.2805], ["Cl", "4a", 0.0065, 0.4873, 0.1899], ["Cl", "4a", 0.0078, 0.0145, 0.683], ["Cl", "4a", 0.1718, 0.2454, 0.8604], ["Cl", "4a", 0.3049, 0.2683, 0.516], ["Cl", "4a", 0.3086, 0.2425, 0.2291], ["Cl", "4a", 0.4606, 0.3197, 0.9071]]}}, "values": {"formation_energy_eV_per_atom": -1.108, "energy_above_hull_meV_per_atom": 55, "cohesive_energy_eV_per_atom": 3.05, "band_gap_eV": 3.2, "gap_is_direct": false, "least_direct_gap_eV": 3.28, "density_g_per_cm3": 5.6, "volume_Å3_per_atom": 29.74, "magnetic_order": "none", "formation_energy_with_spin_orbit_eV_per_atom": -1.043, "band_gap_with_spin_orbit_eV": 3.03, "least_direct_gap_with_spin_orbit_eV": 3.06, "dimensions_of_bonding": 3, "is_polar": true, "nearest_neighbours_Å": {"Ge–Cl": 2.31, "Tl–Cl": 2.96}, "neighbours": {"Tl1": "6 Cl at 3.09 to 3.52 Å, 1 Tl at 3.76 Å and 1 Ge at 3.77 Å", "Tl2": "7 Cl at 2.99 to 3.39 Å", "Tl3": "7 Cl at 2.99 to 3.67 Å and 1 Tl at 3.76 Å", "Tl4": "7 Cl at 2.96 to 3.46 Å [1 more Cl at 3.70 Å]", "Ge": "4 Cl (3 at 2.31 to 2.45 and 1 at 2.99 Å) [GeCl₃ trigonal pyramid; 1 more Cl at 3.27 Å]", "Cl1 and Cl2": "1 Ge at 2.31 to 2.33 Å and 4 Tl at 3.19 to 3.52 Å", "Cl3": "1 Ge at 2.45 Å and 5 Tl at 3.17 to 3.46 Å", "Cl4": "4 Tl at 2.96 to 3.11 Å", "Cl5": "5 Tl at 2.99 to 3.36 Å and 1 Ge at 2.99 Å", "Cl6": "4 Tl at 2.99 to 3.45 Å"}, "lowest_mixture_of_other_formulas": [{"formula": "TlCl", "space_group": "Pm-3m", "share_of_atoms": 0.545, "formation_energy_eV_per_atom": -1.214, "structure_is_from": "the Materials Project"}, {"formula": "TlGeCl3", "space_group": "P2_1/m", "share_of_atoms": 0.455, "formation_energy_eV_per_atom": -1.101, "structure_is_from": "Alexandria"}], "energy_above_that_mixture_meV_per_atom": 55}, "notes_on_the_results": {"notes": ["DFT reaches this structure both by itself and after a learned potential has taken the relaxation's first steps. No distortion of lower symmetry was looked for, except any that an order of spins or orbitals brings, so the crystal may be unstable against one.", "The crystal's relaxation moved far from the starting structure.", "Through its 6 to 7 Cl, each Tl shares faces with 2 to 4 Tl and 0 to 1 Ge, edges with 3 to 5 Tl and 0 to 2 Ge, and corners with 6 to 9 Tl and 1 to 4 Ge. Through its 4 Cl, Ge shares a face with 1 Tl, edges with 4 Tl, and corners with 7 Tl.", "No moments survive from a start with parallel spins.", "The band gap is indirect, from a point near k = (0.4, 0.4, −0.6) to Γ. The least direct gap lies at Γ. Here k is in the reciprocal axes of the conventional cell."], "on_the_method": {"known_error": "On compounds with a large volume per atom in our tests, it missed measured formation enthalpies by 0.06 eV per atom and volumes by 1.7% on average. Its competing phases and elements may have used any of our builds. Put on one zero, their energies agreed within 0.13 meV per atom in nine of ten, but about one magnetic run in fifty ended in another state."}}, "run_times": {"relaxation_and_ground_state": ["The learned potential PET-MAD, first guess at the structure, which DFT may not use (22 atoms): 16 s on 4 vCPUs (AMD EPYC).", "Our DFT code, r²SCAN+rVV10 single point, 2 runs (22 atoms, 15 k-points, spin-polarised): 16 to 27 s each on 16 vCPUs (Intel Xeon).", "Our DFT code, r²SCAN+rVV10 single point (22 atoms, 15 k-points): 32 s on 4 vCPUs (Intel Xeon).", "Our DFT code, r²SCAN+rVV10 relaxation, 5 runs (22 atoms): from 10 s (15 k-points, 2 steps) to 68 s (15 k-points, 13 steps) on 16 vCPUs (Intel Xeon), summing to 2.5 min.", "Our DFT code, r²SCAN+rVV10 single point with band energies, 2 runs (22 atoms, 15 k-points): 29 s (bands at 53 k-points) and 30 s (bands at 32 k-points) on 16 vCPUs (Intel Xeon).", "Our DFT code, r²SCAN+rVV10+SOC single point with band energies, 2 runs (22 atoms, 15 k-points): 37 s (with a search for the band edges over many further k-points) and 39 s (bands at 12 k-points) on 16 vCPUs (Intel Xeon).", "Together these used 91 vCPU-minutes."]}}